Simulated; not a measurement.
{"formula": "Nd2BiO2", "space_group": "I4/mmm", "property": "electric field gradients and quadrupole couplings", "method": {"name": "r²SCAN", "program": "our DFT code", "known_error": "In our tests on 74 crystals, 83 quadrupole couplings of various elements lay typically 10% from the measured ones, and within 25% four times in five, though small ones can be far off."}, "notes": ["The gradients are for atoms at rest. Vzz is the tensor's principal value of largest size. A coupling is the size of eQVzz/h, for the isotope's tabulated quadrupole moment Q (Stone, IAEA, INDC(NDS)-0833, 2021, and for Bi arXiv:2503.19488). The gradients are calculated with harder PAW data than usual, which can change the gradients at elements other than Bi by about a tenth.", "Spin–orbit coupling is left out, which can move the gradients at and beside Bi. In our tests it moved some heavy elements' by next to nothing, and Bi's in Bi₂Se₃ by over half.", "In our tests on five metals of lanthanides with 4f in the core, each relaxed in both codes, our DFT code's and VASP's gradients at atoms other than the lanthanide and Pt differed by up to a quarter, and small ones and their asymmetries by more.", "Any hyperfine field from the 4f moments of Nd is left out.", "The remaining notes are on the crystal's structure and ground state.", "Nd is calculated as trivalent, with its 4f electrons held in the core, so their moment and levels are left out. Its PAW file is pslibrary's, regenerated with an added f projector that was set by agreement with VASP.", "The ground state's values with spin–orbit coupling are our DFT code's without it, plus the changes that VASP finds in r²SCAN, since our DFT code can't add it with our PAW files that hold 4f electrons in the core."], "caution": "Some of these results are doubtful; see the notes after them.", "structure": {"cell": {"a": 4.01, "c": 13.971}, "sites": [["Nd", "4e", 0, 0, 0.3347], ["Bi", "2a", 0, 0, 0], ["O", "4d", 0, 0.5, 0.25]], "relaxed_in": "r²SCAN", "starting_structure": "a calculated one from the Materials Project"}, "values": {"sites": {"Nd": {"Vzz_1e21_V_per_m2": null}, "Bi": {"Vzz_1e21_V_per_m2": -82.4, "asymmetry": 0.0, "Vzz_axis": "along c", "isotope": "209Bi", "quadrupole_coupling_size_MHz": 840, "highest_NQR_line_MHz": 140}, "O": {"Vzz_1e21_V_per_m2": 0.87, "asymmetry": 0.0, "isotope": "17O", "quadrupole_coupling_size_MHz": 0.537, "highest_NQR_line_MHz": 0.161}}}, "ground_state": {"method": "r²SCAN", "program": "our DFT code", "energy_above_hull_meV_per_atom": 0, "magnetic_order_without_4f_moments": "none"}, "notes_on_the_results": {"notes": ["In 10²¹ V/m², Vzz comes out as +6.49 (asymmetry 0.00) at Nd. That isn't given as a value, since the 4f electrons are frozen as a round shell, which leaves out their own gradient.", "By Löwdin's projections, Bi's p orbital along the axis of Vzz holds 1.48 electrons, and the two across it 1.17 each on average. These counts move charge from anions to cations, so they compare only between sites with like neighbours, and to about 0.03 electron. In our tests such counts followed large changes of a gradient, but not always those of about 10%.", "At O, a coarser mesh of k-points may change the gradient by up to a quarter, or by 0.04 × 10²¹ V/m² where it is small."]}, "run_times": {"this_property": ["Our DFT code, r²SCAN single point with electric field gradients (5 atoms, 3,888 k-points, 800 eV cutoff): 12 s on 16 vCPUs (AMD EPYC).", "Our DFT code, r²SCAN single point with electric field gradients (5 atoms, 1,728 k-points, 800 eV cutoff): 18 s on 4 vCPUs (AMD EPYC).", "Our DFT code, r²SCAN single point (5 atoms, 800 k-points): 12 s on 4 vCPUs (AMD EPYC).", "Together these used 5.2 vCPU-minutes."]}}